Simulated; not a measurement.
{"step": "H2O2* → OOH* + H*", "covered_by": "PF3*, 3 in the cell, or 3.0 a nm²", "face": "Rh(111)", "about": "Part of a network of reactions for the thermal atomic layer deposition of Rh on itself. The slab was cut from the crystal at rev-vdW-DF2's lattice (a = 3.811 Å), and is 6.6 Å thick, with its lowest 50% of atoms held. In rev-vdW-DF2's tests of this slab with Cl, CO and an adatom, a finer k-mesh than the energies' moved an energy of adsorption by up to 0.01 eV (0.6%), a wider cell (where the site was the same) by 0.04 eV (2.1%), and more held layers by 0.06 eV (3.0%), where the percentages are of those energies' mean size. The clean slab has no moment in rev-vdW-DF2, but r²SCAN+rVV10 has a magnetic state that is 3 meV an atom lower, which isn't used.", "method": "Plane-wave PAW DFT in our DFT code. rev-vdW-DF2 made the structures and vibrations, from starts that learned potentials proposed, and r²SCAN+rVV10, optB88-vdW and RPBE are single points on those structures. optB88-vdW is close kin to rev-vdW-DF2, so their agreement shows little. RPBE has no dispersion, so it binds large fragments too weakly, to the slab and to each other. A star marks what is adsorbed. Energies are electronic, with no zero-point energy unless they say so. PET-MAD ran with D3 dispersion. The slab is Rh64, with its lowest 32 atoms held, in a cell of 1.01 nm² by 22.5 Å, with a dipole correction. Its k-mesh is 2×2 shifted for structures and 3×3 shifted for energies, which are extrapolated from a Gaussian smearing of 0.2 eV. Each energy had a search for lower electronic states. rev-vdW-DF2's also tested for a magnet, and the other methods have spin only where it found one. In a bond or a structure the slab's atoms are marked (s) and the layer's (l), and z is from the slab's highest atom under the layer alone. Atoms count as bonded within 1.22 times the sum of their covalent radii plus 0.1 Å, and hollows of different stacking aren't told apart. Wavenumbers are with the slab held still, so by the reduced mass the stretch of a bond to one of its atoms is too low, by up to about half where that atom is much the lighter. The layer is held still too, so the stretch of a heavy atom's bond to one of its light atoms can be several times too low. The layer's copies are spectators, and whatever the equation names is added to them. Every structure has that same count, which stay whole on the slab but are arranged anew, and its energy is taken against the layer alone, as its own search arranged it, which needn't be the lowest way. What is added can squeeze the spectators into the rest of a small cell, which can cost more than on a wide face at this coverage. Only a metal atom that is added, bare or in a complex, may bond to spectators, and not if one of its ligands is their like. Any other bond to one counts as another species, and so as another step. Whether such a layer would form, or last at a process's temperature, isn't tested here. Each reactant and product is at its lowest found, in a cell of its own with the whole layer.", "the_layer_alone_in_rev-vdW-DF2": {"copies_by_their_bonds": {"P to 1 Rh": 3}}, "search": "The learned potential PET-MAD began 18 scans and 40 guesses with the bonds half made, tried tops in 64 further arrangements of the spectators, and refined the lowest. DFT tried 4 of its lowest paths, and a lower one may exist. Moves between sites, of the spectators too, are taken to be faster than the step.", "known_errors": ["Against 15 barriers of small molecules on Ru, Rh, Ir and NiAl, derived from measurements (three are those of functionals that match molecular beams, one of them RPBE), the mean absolute error was 0.41 eV (46% of the mean size) in rev-vdW-DF2, 0.50 (55%) in r²SCAN+rVV10, 0.35 (39%) in optB88-vdW and 0.16 (18%) in RPBE. On average rev-vdW-DF2 put the 7 from the gas 0.56 eV (77%) too low, the 5 splittings on the surface 0.29 eV (31%) too low and the 3 recombinations 0.28 eV (22%) too high. In rev-vdW-DF2, 29 differences between them of over 0.2 eV (0.87 on average) were 58% off, and 86% had the right sign. So rev-vdW-DF2 missed our pass mark (0.2 eV and 25%, with differences under 50% off and 85% right in sign). RPBE met it. Trends between faces are barely tested. No measured case had a halogen, a precursor or a large ligand, or was on Mo or a silicide.", "That check is of clean faces. Among spectators only two values were checked, water's binding among O on Ru and CO's barrier to burning among O on Rh (with 0.44 of a layer, against the measured 0.5), and the mean absolute error was 0.18 eV (20% of the mean size) in rev-vdW-DF2, 0.33 (37%) in r²SCAN+rVV10, 0.18 (21%) in optB88-vdW and 0.27 (30%) in RPBE. These are too few for a pass.", "A lower arrangement may exist. A fragment that is no step's reactant has seldom had such a start.", "Of 161 random states and tops on covered faces, a search twice as long from another seed found one lower by over 0.1 eV for 29 (18%), by 1.12 eV at most, and only a higher one for 25. It found one for 1 of the 2 that had none.", "In 14 random cases with no spin in the narrower cells, VASP's r²SCAN+rVV10 gave the saddles' heights over their two ends within 0.008 eV of this program's on average (1.0% of their mean size), and 0.04 eV at worst."], "outcome": "On the lowest proposed path DFT couldn't converge this step's saddle, so the barrier is only an estimate, which may be too high or too low. The top is no stationary point: DFT relaxed it with its reacting coordinates held where PET-MAD's path was highest, and with springs on any other bond within the adsorbate that was about to part. ", "reaction_energy_eV": {"covered": {"rev-vdW-DF2": -0.23, "r²SCAN+rVV10": -0.27, "optB88-vdW": -0.19, "RPBE": -0.03, "range": "0.24 eV, 133% of their mean size (0.08 eV without RPBE)", "signs": "too near zero to tell"}}, "in_rev-vdW-DF2": {"apart": {"H2O2*": "O to 1 Rh", "H*": "H to 3 Rh", "OOH*": "O to 3 Rh"}, "at_the_top": {"bonds_to_the_slab_Å": {"O1–Rh(s)": [2.22], "O3–Rh(s)": [2.09], "H4–Rh(s)": [1.78]}, "own_bonds_Å": {"O1–H2": 0.99, "O1–O3": 1.5}, "bader_charge_e": -0.23, "bader_charges_e": {"O1": -0.58, "H2": 0.59, "O3": -0.41, "H4": 0.18}, "work_function_eV": {"the_layer_alone": 5.61, "with_it": 5.49}, "wavenumbers_cm-1": "962i 117 148 208 254 362 547 568 643 922 1208 3482", "to_the_nearest_spectators_Å": ["H2–F(l) 2.33", "H2–F(l) 2.47", "O1–F(l) 3.54"]}}, "notes": ["The clean face's top is no saddle.", "Past the top further bonds part, to give OH* + H* + O*, so the path doesn't end at the equation's products."], "doubts": ["The barrier to getting through the layer from the gas has no estimate here, and may be what limits this step.", "Some of these results are doubtful; see the notes after them."], "notes_on_the_results": {"doubts": ["In rev-vdW-DF2 4 of 5 starts of OOH* didn't stay as they were. The lowest of those became OH* + O*, 2.70 eV below the given state, which may be short-lived.", "OOH* on the clean face has no bond to the surface, but a Bader charge of -0.66 e in rev-vdW-DF2. The energy of such a transfer of charge depends on the cell's area, and these functionals tend to overstate it.", "In rev-vdW-DF2 3 of 4 starts of OOH* on the clean face didn't stay as they were. The lowest of those became OH* + O*, 2.87 eV below the given state, which may be short-lived."]}, "run_times": ["a search for a fragment's layers with the learned potential PET-MAD (96 atoms): 1,648 s on 16 vCPUs (AMD EPYC).", "anneals by molecular dynamics, and relaxations with a learned potential, and not DFT (76 atoms): 96 s on one shared H100.", "relaxations with a learned potential, and not DFT (76 atoms): 1 s on one shared H100.", "rev-vdW-DF2 relaxation of a slab in our DFT code, 4 runs (76 atoms): 60 to 144 s each on 16 vCPUs (AMD EPYC).", "rev-vdW-DF2 single point on a slab in our DFT code, with a search for lower electronic states, 3 runs (76 to 80 atoms): 48 to 276 s each on 16 vCPUs (AMD EPYC, Intel Xeon).", "a search for a fragment's poses with the learned potential PET-MAD (68 atoms): 229 s on 16 vCPUs (AMD EPYC).", "a search for a step's saddles with the learned potential PET-MAD, 2 runs (68 to 80 atoms): 1,653 to 1,823 s each on 16 vCPUs (AMD EPYC).", "a search for a fragment's poses among spectators with the learned potential PET-MAD (80 atoms): 429 s on 16 vCPUs (AMD EPYC).", "rev-vdW-DF2 search for a saddle and its ends in our DFT code, with the learned potential PET-MAD choosing the steps (80 atoms): 5,698 s on 16 vCPUs (Intel Xeon).", "r²SCAN+rVV10 single point on a slab in our DFT code, with a search for lower electronic states, 2 runs (76 to 80 atoms): 117 to 144 s each on 16 vCPUs (AMD EPYC).", "optB88-vdW single point on a slab in our DFT code, with a search for lower electronic states, 2 runs (76 to 80 atoms): 39 to 46 s each on 16 vCPUs (AMD EPYC).", "RPBE single point on a slab in our DFT code, with a search for lower electronic states, 2 runs (76 to 80 atoms): 34 to 44 s each on 16 vCPUs (AMD EPYC).", "rev-vdW-DF2 force constants of an adsorbate by finite differences in our DFT code (80 atoms): 293 s on 16 vCPUs (AMD EPYC)."]}